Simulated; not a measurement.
{"formula": "SnB2O3F2", "space_group": "P31m", "property": "point defect", "of": {"defect": "S on F's site"}, "method": {"name": "r²SCAN+rVV10 supercell at one k-point, searched from several starting structures in PBEsol, corrected for its size, and set against HSE06's band edges", "program": "VASP 6.6.1, with our DFT code for the band edges and the permittivity, and pydefect 0.10.1 for the correction", "known_error": "Twenty-four acceptors' levels were 0.26 eV from measured ones on average, and mostly too deep, and localised holes were up to 0.8 eV too deep; formation energies were 0.5 eV off for Schottky and Frenkel pairs, nearly all in halides, and a like calculation of neutral oxygen vacancies was 0.8 eV off."}, "notes": ["Charges from +3 to −1 were calculated, in a supercell of 96 atoms whose images lie 10.1 Å apart. There, at one mean-value k-point, away from Γ, VASP relaxed 14 defect structures with PBEsol, and then, with r²SCAN+rVV10, the best at each charge that the defect held. A relaxation stops, often at its first step in the second functional, once it is predicted to gain under 4 meV more in the first or 8 meV in the second, and that gain is counted. One that runs out of steps may have up to 50 meV left. The size correction (after Kumagai and Oba) uses a static permittivity of 8.9 to 12.7 by axis.", "The remaining notes are on the crystal's structure and ground state.", "The gap in r²SCAN+rVV10 is typically 20 to 30% too narrow, by our tests."], "caution": "Some of these results are doubtful; see the notes after them.", "structure": {"cell": {"a": 4.497, "c": 4.67}, "sites": [["Sn", "1a", 0, 0, 0], ["B", "2b", "1/3", "2/3", 0.4104], ["O", "3c", 0.3924, 0, 0.3059], ["F", "2b", "1/3", "2/3", 0.7148]], "relaxed_in": "r²SCAN+rVV10", "starting_structure": "a calculated one from the Open Quantum Materials Database"}, "values": {"host_band_gap_eV": 5.8, "stable_charges": [0, -1], "further_charges_may_be_stable": true, "transition_levels": [{"charges": "0/-1", "above_valence_band_eV": 2.18, "below_conduction_band_eV": 3.62, "kind": "hole localised at the defect"}], "formation_energy_with_fermi_level_at_valence_band_top_eV": {"0": 2.36, "-1": 4.54}, "formation_energy_with_fermi_level_in_mid_gap_eV": 1.63, "growth_for_these_energies": {"favours_the_defect": "most", "chemical_potentials_from_elements_at_0_K_eV": {"S": -0.52, "F": -3.55}, "in_equilibrium_with": ["solid B₂O₃ from the Materials Project", "solid SnS₂ from the Materials Project"]}, "unpaired_electrons": {"0": 1, "-1": 0}, "capture_of_a_carrier": {"charge_before": 0, "captures": "electron", "zero_phonon_line_eV": 3.62, "relaxation_energy_eV": 0.91, "mean_phonon_energy_meV": 69, "huang_rhys_factor": 13.2, "classical_barrier_to_nonradiative_capture_eV": 2.02, "emission_peak_if_radiative_eV": 2.71, "emission_width_at_300_K_eV": 0.63}}, "ground_state": {"method": "r²SCAN+rVV10", "program": "our DFT code", "energy_above_hull_meV_per_atom": 0, "magnetic_order": "none"}, "notes_on_the_results": {"notes": ["Aligned by the mean electrostatic potential, HSE06's valence-band top lies 0.50 eV below r²SCAN+rVV10's, and its conduction-band bottom 0.32 eV above r²SCAN+rVV10's, whose gap is 4.99 eV with the supercell's settings. These values leave out spin–orbit coupling, which narrows the ground state's gap by 0.05 eV. Unless it is said below, a deep level stays put while those edges move, so its depth changes by that edge's shift.", "At the level (0/−1) the hole is localised on and around one Sn (one with 3 O and 1 S neighbours). Its energy is taken from the orbital that it empties, in the distorted cell with that orbital filled, since r²SCAN would spread it out, and moves with the valence-band top from r²SCAN to HSE06. It isn't known whether the defect can turn positive, since no starting structure put a second hole into the first one's distortion.", "At a charge of −1, it has 1 B at 1.89 Å and 3 Sn at 2.67 Å, where F had 1 B at 1.42 Å, and lies 0.4 Å off the site. At a charge of 0 the defect has the localised hole. 35% of its orbital is on one Sn, with 32% on one S and 7% on one O nearby. The Sn's 3 bonds to O, of 2.30 to 2.43 Å, shorten by between 0.11 and 0.17 Å, and its bond to S, of 2.68 Å, shortens by 0.07 Å. The Sn moves 0.20 Å relative to those neighbours.", "At a charge of 0 the defect can capture an electron from the conduction-band bottom, which frees 3.62 eV. The atoms then move, by 2.8 amu^½ Å in mass-weighted distance, and give 0.91 eV to phonons, so the emission peaks at 2.71 eV. Of that relaxation, 0.40 eV is the correction for the cell's size, mostly for the ions' polarisation beyond it. The motion and its forces are only those within the cell. By the forces that set off that motion, the phonons' mean energy is 69 meV, and so the Huang–Rhys factor is 13. That makes the band 0.59 eV wide at half its height in the cold, and 0.63 eV at 300 K. The two states' parabolas cross 2.0 eV up, which is the classical barrier to capture without light. Any error in HSE06's gap passes into these energies. Stiff modes rule the phonons' mean energy, so the Huang–Rhys factor is a lower bound. The electron is taken from its band's edge, though by this method it first traps itself in this crystal, by 0.71 eV, which would lower the zero-phonon line by as much. In our tests in GaN, this method's emission peaks were 0.15 to 0.9 eV too low.", "At a charge of +1, r²SCAN+rVV10's own state would be stable. It is left out, since this method can't put a further hole's energy on the same footing as the trapped first one's, so the defect may well turn positive.", "These further numbers aren't settled. States at a charge of +3, +2 and +1 aren't counted, since this method can't put a further, loosely held hole on the same footing as the trapped first one. If they are counted, then by r²SCAN+rVV10's own states, at +3, +2, +1, 0 and −1, without the trapped one, (+3/+2) lies 0.01 eV above the valence-band top, (+2/+1) lies 0.49 eV above the valence-band top and (+1/0) lies 1.39 eV above the valence-band top.", "By this method a hole also traps itself in the perfect crystal, by 0.83 eV, so no more than the rest of its depth binds it to the defect.", "F₂ and O₂ are taken as no richer than at 1000 K and 1 bar, and all else is at 0 K. With the Fermi level less than 1.27 eV below the conduction-band bottom its energy is below zero, so it would form until it had pushed the Fermi level back. The supercell's shape and volume were held, and the strain around this S reaches its images, so the formation energies may be too high or too low.", "Only the nearest neighbours are listed, so longer bonds may be left out. HSE06 often makes so wide a gap too narrow, by a few tenths of an eV or, in the widest, by over 2 eV, so levels may lie further from one edge or both than is given, and one just inside the true gap may be missed. The edges' error also passes into the formation energies of charged states, and of those with a shallow or localised carrier."]}, "run_times": {"this_property": ["Our DFT code, r²SCAN single point (8 atoms, 5×5×5 k-mesh): 3 s on 4 vCPUs (Intel Xeon 6975P-C).", "Our DFT code, r²SCAN single point (8 atoms, 648 k-points): 11 s on 4 vCPUs (Intel Xeon).", "Our DFT code, r²SCAN single point with band energies, 3 runs (8 atoms): from 6 s (5×5×5 k-mesh, bands at 24 k-points) to 11 s (5×5×5 k-mesh, bands at 108 k-points) on 4 vCPUs (Intel Xeon), summing to 24 s.", "Our DFT code, HSE06 single point with band energies (8 atoms, 81 k-points, bands at 3 k-points): 16 s on 16 vCPUs (Intel Xeon).", "Our DFT code, r²SCAN DFPT Γ-point phonons, permittivity and Born charges with their ground state (8 atoms, 5×5×5 k-mesh, further k-points of its own for the field's response): 33 s on 4 vCPUs (Intel Xeon).", "pydefect, finite-size charge corrections, 23 runs: 2 to 4 s each on 4 vCPUs (AMD EPYC), summing to 59 s.", "Its runs, timed or not, include those on the perfect crystal, and any on an element, but not those behind its hull of competing phases."]}}